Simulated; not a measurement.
{"formula": "CaLaPt2Si2", "space_group": "P-3m1", "property": "electric field gradients and quadrupole couplings", "method": {"name": "r²SCAN", "program": "dft", "known_error": "These runs use's own PAW data, which differ from the ground state's."}, "notes": ["The gradients are for atoms at rest. Vzz is the tensor's principal value of largest size. A coupling is the size of eQVzz/h, for the isotope's tabulated quadrupole moment Q (Stone, IAEA, INDC(NDS)-0833, 2021).", "Spin–orbit coupling is left out, which can move the gradients at and beside Pt. In our tests it moved some heavy elements' by next to nothing, and Bi's in Bi₂Se₃ by over half.", "We haven't compared a gradient at Pt with measurement, so the known error doesn't cover it."], "caution": "Some of these results are doubtful; see the notes after them.", "structure": {"cell": {"a": 4.144, "c": 8.756}, "sites": [["Ca", "1a", 0, 0, 0], ["La", "1b", 0, 0, 0.5], ["Pt", "2d", "1/3", "2/3", 0.2451], ["Si", "2d", "1/3", "2/3", 0.7544]], "relaxed_in": "r²SCAN", "starting_structure": "a calculated one from the Alexandria database"}, "values": {"sites": {"Ca": {"Vzz_1e21_V_per_m2": -1.48, "asymmetry": 0.0, "isotope": "43Ca", "quadrupole_coupling_size_MHz": 1.46, "highest_NQR_line_MHz": 0.313}, "La": {"Vzz_1e21_V_per_m2": -10.1, "asymmetry": 0.0, "isotope": "139La", "quadrupole_coupling_size_MHz": 50.2, "highest_NQR_line_MHz": 10.7}, "Pt": {"Vzz_1e21_V_per_m2": 23.5, "asymmetry": 0.0, "Vzz_axis": "along c"}, "Si": {"Vzz_1e21_V_per_m2": 2.61, "asymmetry": 0.0}}}, "ground_state": {"method": "r²SCAN", "program": "dft", "energy_above_hull_meV_per_atom": 56, "magnetic_order": "none"}, "notes_on_the_results": {"notes": ["By Löwdin's projections in the DFT code, Pt's d orbitals hold 9.00 electrons, and dxy + dx²−y² − (dxz + dyz)/2 − dz² is −0.14, with z along the axis of Vzz. These counts move charge from anions to cations, so they compare only between sites with like neighbours, and to about 0.03 electron. A positive imbalance makes Vzz more positive, but uneven p orbitals, which aren't counted, often outweigh it.", "The gradient at Pt is what is left of large parts that cancel.", "At Ca, La and Si, a coarser mesh of k-points may change the gradient by up to a quarter, or by 0.04 × 10²¹ V/m² where it is small."]}, "run_times": {"this_property": ["r²SCAN single point with electric field gradients (6 atoms, 4,000 k-points): 3.4 min on 4 vCPUs (Intel Xeon).", "r²SCAN single point with electric field gradients on a coarser k-mesh as a check (6 atoms, 1,800 k-points): 45 s on 4 vCPUs (Intel Xeon).", "r²SCAN single point (6 atoms, 882 k-points): 10 s on 4 vCPUs (AMD EPYC).", "Together these used 17 vCPU-minutes."]}}